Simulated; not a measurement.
{"formula": "ZnSeO3", "space_group": "Pnma", "property": "Seebeck coefficient against doping and temperature", "of": {"carriers": "electrons"}, "method": {"name": "Boltzmann equation at a constant relaxation time, on r²SCAN's bands with spin–orbit coupling", "program": "The DFT code and BoltzTraP2 26.3.1", "known_error": "In our only tests with gaps over 1 eV in r²SCAN, on three oxides and TiCoSb, whose gaps reach 2.2 eV, it fell short of all 14 measured coefficients, typically by a third."}, "notes": ["BoltzTraP2 interpolated the bands from 244 k-points that symmetry leaves distinct, and misses further points near the edges by about 1 meV.", "Each mass is that of one parabolic band with as many electrons and the same conductivity or Seebeck coefficient.", "The values without an axis are for grains of all orientations side by side.", "While one sign of carrier conducts, the coefficient depends on how the relaxation time changes with energy, and not on its length. The second set of values has scattering in proportion to the density of states, which in doped crystals missed measurements by more, nearly always falling short, and sometimes had the wrong sign.", "Doping only moves the Fermi level in the static crystal's bands, which is crude at 10²¹ per cm³. Phonon drag and polarons are left out, and whether the crystal can be so doped or so heated isn't calculated.", "The remaining notes are on the crystal's structure and ground state.", "A real form can lie above another if it is made at high pressure or temperature. DFT can also misrank two forms, as r²SCAN puts rutile above anatase, and hcp Co above bcc.", "The gap in r²SCAN is typically 20 to 30% too narrow, by our tests."], "caution": "Some of these results are doubtful; see the notes after them.", "values": {"net_doping_per_cm3": [1e+18, 1e+19, 1e+20, 1e+21], "seebeck_coefficient_microvolt_per_K": {"300 K": [-583, -387, -205, -71], "600 K": [-690, -492, -298, -128], "900 K": [-745, -547, -350, -166]}, "seebeck_coefficient_with_scattering_by_density_of_states_microvolt_per_K": {"300 K": [-487, -293, -132, -31], "600 K": [-610, -413, -224, -73], "900 K": [-675, -477, -283, -112]}, "seebeck_coefficient_by_axis_microvolt_per_K": {"a": {"300 K": [-583, -387, -205, -73], "600 K": [-693, -495, -302, -134], "900 K": [-753, -554, -358, -175]}, "b": {"300 K": [-587, -391, -207, -71], "600 K": [-691, -493, -298, -127], "900 K": [-743, -545, -348, -163]}, "c": {"300 K": [-578, -382, -201, -68], "600 K": [-684, -486, -292, -122], "900 K": [-737, -538, -342, -156]}}, "conductivity_over_relaxation_time_1e18_per_ohm_m_s": {"300 K": [0.033, 0.33, 3.1, 27], "600 K": [0.028, 0.28, 2.8, 24], "900 K": [0.025, 0.25, 2.4, 22]}, "conductivity_over_relaxation_time_by_axis_1e18_per_ohm_m_s": {"a": {"300 K": [0.035, 0.35, 3.3, 28], "600 K": [0.03, 0.3, 3.0, 26], "900 K": [0.027, 0.27, 2.7, 25]}, "b": {"300 K": [0.04, 0.4, 3.9, 33], "600 K": [0.035, 0.35, 3.4, 30], "900 K": [0.03, 0.3, 3.0, 27]}, "c": {"300 K": [0.024, 0.24, 2.3, 18], "600 K": [0.02, 0.2, 2.0, 17], "900 K": [0.017, 0.17, 1.7, 15]}}, "fermi_level_above_the_conduction_band_bottom_eV": {"300 K": [-0.1, -0.04, 0.03, 0.16], "600 K": [-0.27, -0.16, -0.03, 0.13], "900 K": [-0.47, -0.29, -0.11, 0.1]}, "conductivity_mass_in_electron_masses": {"300 K": [0.85, 0.86, 0.89, 1.1], "600 K": [1.0, 1.0, 1.0, 1.2], "900 K": [1.1, 1.1, 1.2, 1.3]}, "seebeck_mass_in_electron_masses": {"300 K": [2.0, 2.0, 2.2, 2.4], "600 K": [2.3, 2.3, 2.3, 2.5], "900 K": [2.3, 2.3, 2.4, 2.4]}, "highest_power_factor_over_relaxation_time_1e10_W_per_m_K2_s": {"300 K": 15, "600 K": 41, "900 K": 61}, "doping_at_that_power_factor_per_cm3": {"300 K": 3e+20, "600 K": 8e+20, "900 K": 1e+21}, "seebeck_coefficient_at_that_power_factor_microvolt_per_K": {"300 K": -128, "600 K": -143, "900 K": -166}, "gap_of_these_bands_eV": 4.19}, "structure": {"cell": {"a": 5.929, "b": 7.661, "c": 5.046}, "sites": [["Zn", "4a", 0, 0, 0], ["Se", "4c", 0.0271, 0.25, 0.484], ["O", "4c", 0.0743, 0.25, 0.8203], ["O", "8d", 0.1878, 0.0777, 0.3679]], "relaxed_in": "r²SCAN", "starting_structure": "a calculated one from the Materials Project"}, "ground_state": {"method": "r²SCAN", "program": "dft", "energy_above_hull_meV_per_atom": 44, "magnetic_order": "none"}, "notes_on_the_results": {"notes": ["The bands have a gap of 4.19 eV, against a gap of 4.19 eV without spin–orbit coupling.", "Within 0.3 eV of their bottom, the conduction bands have minima at a point near k = (0.25, 0, 0) (2 valleys) and at the zone-boundary point k = (0, 0.5, 0.5) (one valley, shared by 2 bands, 0.03 eV higher). Here k is in the reciprocal axes of the conventional cell. Valleys with a barrier of under 15 meV between them count as one.", "The highest power factor is sought among the dopings of 10¹⁷ to 10²¹ per cm³ that give the coefficient the carriers' own sign, and leave the Fermi level within 0.5 eV of the gap. At 900 K it is still rising at one of those limits.", "The remaining notes are on the crystal's structure and ground state.", "The crystal lies 44 meV per atom above another structure of this formula, a measured one (COD 9017370) in space group Pbca."]}, "run_times": {"this_property": ["r²SCAN+SOC single point with band energies, 3 runs (20 atoms, 54 k-points): from 18 s (bands at 42 k-points) to 77 s (bands at 194 k-points) on 16 vCPUs (AMD EPYC), summing to 2.0 min.", "BoltzTraP2, band interpolation and Boltzmann transport (20 atoms, 16 bands, 244 irreducible k-points): 5 s on 4 vCPUs (Intel Xeon).", "BoltzTraP2, band interpolation and search for valleys (20 atoms, 16 bands, 244 irreducible k-points): 3 s on 4 vCPUs (Intel Xeon).", "Together these used 33 vCPU-minutes."]}}